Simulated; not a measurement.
{"series": "Ca on Ga in GaN", "what_changes": "the dopant's concentration, and with it the shape of its ordered array", "about": "These values are gathered from the members' own records, and the series may have further members that aren't given here. A pair of members is compared in the methods that have both. The methods disagree on it if two put it in opposite orders, each by more than any stated margin, and it's otherwise too close to tell if one is within that margin. Signs are counted likewise. A percentage is null where the mean size is within the margin. Agreement between methods doesn't show that they're right.", "quantities": [{"quantity": "free electrons for each dopant, with holes negative", "methods_and_checks": ["Plane-wave PAW calculations in VASP 6.6.1 (our patched build) of ordered supercells with the undoped lattice, on r²SCAN's structures (with rVV10 in a layered host), with no spin–orbit coupling. Our own script unfolds their bands onto the host's."], "members": [{"member": "1.39% of the Ga sites (6.1×10²⁰ cm⁻³)", "note": "In r²SCAN, TASK and LAK it has a moment. In r²SCAN, TASK and LAK its carriers are neither clearly free nor clearly bound. In r²SCAN, TASK and LAK a band edge isn't well defined."}, {"member": "2.78% of the Ga sites (1.2×10²¹ cm⁻³)", "note": "In HSE06, r²SCAN, TASK and LAK it has a moment. In r²SCAN, TASK and LAK its carriers are neither clearly free nor clearly bound. In HSE06, r²SCAN, TASK and LAK a band edge isn't well defined.", "HSE06": 0.0}, {"member": "6.25% of the Ga sites (2.7×10²¹ cm⁻³)", "note": "In HSE06, r²SCAN, TASK and LAK it has a moment. In HSE06, r²SCAN, TASK and LAK a band edge isn't well defined.", "HSE06": 0.0, "r²SCAN": 0.0, "TASK": 0.0, "LAK": 0.0}]}, {"quantity": "the lattice's mean linear strain over the dopants' density, in Å³", "methods_and_checks": ["r²SCAN in VASP 6.6.1 (our patched build): the stress of an ordered supercell, relaxed at the undoped lattice, over the host's stiffness. Against measured lattices, for 17 dopants in Si, Ge, diamond, GaAs, GaSb and two oxides, the median error in the strain over the dopants' density was 0.25 Å³, or 9%, with every sign right, which passed our check. In those oxides, Nb's in SrTiO₃ was 1% too large, and Sn's in In₂O₃ 37% too small. It has no layered host."], "members": [{"member": "1.39% of the Ga sites (6.1×10²⁰ cm⁻³)", "note": "In r²SCAN, TASK and LAK it has a moment. In r²SCAN, TASK and LAK its carriers are neither clearly free nor clearly bound. In r²SCAN, TASK and LAK a band edge isn't well defined.", "r²SCAN": 3.63}, {"member": "2.78% of the Ga sites (1.2×10²¹ cm⁻³)", "note": "In HSE06, r²SCAN, TASK and LAK it has a moment. In r²SCAN, TASK and LAK its carriers are neither clearly free nor clearly bound. In HSE06, r²SCAN, TASK and LAK a band edge isn't well defined.", "r²SCAN": 3.61}, {"member": "6.25% of the Ga sites (2.7×10²¹ cm⁻³)", "note": "In HSE06, r²SCAN, TASK and LAK it has a moment. In HSE06, r²SCAN, TASK and LAK a band edge isn't well defined.", "r²SCAN": 3.66}]}]}